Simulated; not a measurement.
{"formula": "GaAlO3", "space_group": "C2/m", "property": "dielectric response", "method": {"name": "r²SCAN perturbation theory, at 0 K", "program": "dft", "known_error": "In our tests against measurements, in r²SCAN, electronic permittivities of main-group and closed-shell compounds were typically 4% too high (65 crystals), and static ones under 20 were 4% off (85, mostly measured at room temperature)."}, "notes": ["The indices and the reflectance, at normal incidence, hold well below the gap and above the vibrations, and the polarisability is by Clausius and Mossotti's relation. A single permittivity is a mean over directions, and the single index and the reflectance follow from the mean electronic permittivity. The principal indices are listed lowest first, and the birefringence is their spread.", "Tensors have x along a and y in the plane of a and b, and a Born tensor is that of the atom at its site's listed position, with a row for each direction of the field. An element's sites are numbered in the structure's order.", "The listed frequencies are harmonic, at Γ and transverse, with each degenerate set given once. Stability away from Γ wasn't calculated.", "The remaining notes are on the crystal's structure and ground state.", "The gap in r²SCAN is typically 20 to 30% too narrow, by our tests."], "structure": {"cell": {"a": 12.003, "b": 2.954, "c": 5.724, "beta": 104.26}, "sites": [["Ga", "4i", 0.0915, 0, 0.2969], ["Al", "4i", 0.3399, 0, 0.1816], ["O", "4i", 0.1651, 0, 0.6174], ["O", "4i", 0.1751, 0, 0.0611], ["O", "4i", 0.4988, 0, 0.2409]], "relaxed_in": "r²SCAN", "starting_structure": "an ordered model of a disordered alloy, made by putting other elements into a structure from the Materials Project or the Crystallography Open Database and relaxing it with the learned potential PET-OMat"}, "values": {"static_permittivity": 9.56, "electronic_permittivity": 3.34, "ionic_permittivity": 6.22, "refractive_index": 1.83, "principal_refractive_indices": [1.805, 1.825, 1.851], "birefringence": 0.046, "reflectance_below_the_gap": 0.086, "electronic_polarisability_Å3_per_formula_unit": 5.14, "static_permittivity_tensor": [[8.84, 0, -0.98], [0, 9.17, 0], [-0.98, 0, 10.7]], "electronic_permittivity_tensor": [[3.28, 0, -0.05], [0, 3.33, 0], [-0.05, 0, 3.41]], "born_charges_e": [{"site": "Ga", "mean": 2.82, "tensor": [[2.68, 0, -0.16], [0, 2.88, 0], [-0.13, 0, 2.89]]}, {"site": "Al", "mean": 3.09, "tensor": [[3.11, 0, 0.19], [0, 3.13, 0], [0.07, 0, 3.05]]}, {"site": "O1", "mean": -1.94, "tensor": [[-1.54, 0, -0.02], [0, -1.96, 0], [-0.01, 0, -2.31]]}, {"site": "O2", "mean": -2.07, "tensor": [[-2.11, 0, 0.17], [0, -1.87, 0], [0.24, 0, -2.21]]}, {"site": "O3", "mean": -1.91, "tensor": [[-2.14, 0, -0.18], [0, -2.17, 0], [-0.18, 0, -1.41]]}], "infrared_active_frequencies_cm-1": [204, 229, 310, 339, 366, 493, 498, 519, 601, 667, 734, 769], "permittivity_that_each_adds": [0.04, 1.62, 0.58, 0.75, 0.04, 0.2, 0.96, 0.9, 0.78, 0.19, 0.12, 0.04], "other_optical_frequencies_cm-1": [121, 156, 198, 232, 241, 397, 410, 431, 520, 531, 547, 656, 668, 695, 801], "highest_polar_longitudinal_frequency_cm-1": 851}, "ground_state": {"method": "r²SCAN", "program": "dft", "energy_above_hull_meV_per_atom": 2, "magnetic_order": "none"}, "notes_on_the_results": {"notes": ["Of the 6.22 that the ions add to the mean permittivity, 1.62 comes from the vibration at 229 cm⁻¹ (kinetic energy 83% O and 16% Ga), 0.96 from that at 498 cm⁻¹ (66% O and 33% Al) and 0.90 from that at 519 cm⁻¹ (48% O and 44% Al). The polar vibrations' mean frequency, weighted by what each adds and taken over inverse squares, is 337 cm⁻¹.", "The lowest optical vibration's kinetic energy is 86% Ga and 14% O, and the highest one's 93% O.", "The structure's symmetry forbids piezoelectricity."]}, "run_times": {"this_property": ["r²SCAN DFPT Γ-point phonons, permittivity and Born charges with their ground state (10 atoms, 96 k-points, 96-point k-mesh for the density and further k-points of its own for the field's response): 14 s on 16 vCPUs (AMD EPYC)."]}}